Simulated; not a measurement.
{"fragment": "AlH(CH3)2Br", "formula": "AlC2H7Br", "face": "Al₃Ti(110)", "about": "Part of a network of reactions for the thermal atomic layer deposition of Al3Ti on itself. The slab was cut from the crystal at rev-vdW-DF2's lattice (a = 3.833, c = 8.610 Å), and is 8.1 Å thick, with its lowest 57% of atoms held and Al outermost. In rev-vdW-DF2 it had the lowest surface energy of 23 endings of 9 low-index faces that aren't polar, each in its smallest cell, at chemical potentials midway between those of the film's equilibria with its two neighbouring solids. In rev-vdW-DF2's tests of this slab with Cl, CO and an adatom, a finer k-mesh than the energies' moved an energy of adsorption by up to 0.03 eV (1.9%), a wider cell (where the site was the same) by 0.007 eV (0.5%), and more held layers by 0.07 eV (4.5%), where the percentages are of those energies' mean size.", "method": "Plane-wave PAW DFT. rev-vdW-DF2 made the structures and vibrations, from starts that learned potentials proposed, and r²SCAN+rVV10, optB88-vdW and RPBE are single points on those structures. optB88-vdW is close kin to rev-vdW-DF2, so their agreement shows little, and RPBE has no dispersion, so it binds large fragments too weakly. A star marks what is adsorbed. Each fragment is alone in its cell on a clean face, where a film that grows is crowded and rough. Energies are electronic, with no zero-point energy unless they say so. The slab is Al66Ti18, with its lowest 48 atoms held, in a cell of 1.40 nm² by 27.5 Å, with a dipole correction. Its k-mesh is 2×2 shifted for structures and 3×3 shifted for energies, which are extrapolated from a Gaussian smearing of 0.2 eV. Each energy had a search for lower electronic states. rev-vdW-DF2's also tested for a magnet, and the other methods have spin only where it found one. Free molecules and solids were relaxed in rev-vdW-DF2 too, in cells and meshes of their own, and each method has one cutoff for them and the slab. Atoms count as bonded within 1.22 times the sum of their covalent radii plus 0.1 Å, and hollows of different stacking aren't told apart. Wavenumbers are with the slab held still, so by the reduced mass the stretch of a bond to one of its atoms is too low, by up to about half where that atom is much the lighter.", "search": "The learned potential PET-MAD relaxed 112 starts, which were made by docking it at random sites. It then tried 64 changes to the lowest. Another learned potential relaxed 144 more starts. DFT relaxed 5 of the proposed structures.", "known_errors": ["Against 9 binding energies of H, O and small molecules on Ru, Rh and Ir, derived from measurements, the mean absolute error was 0.33 eV (29% of the mean size) in rev-vdW-DF2, 0.49 (43%) in r²SCAN+rVV10, 0.33 (29%) in optB88-vdW and 0.29 (25%) in RPBE. In rev-vdW-DF2, all of them were too strong. RPBE's error is mostly that of NH₃ and two alkanes, which it binds too weakly or not at all. In rev-vdW-DF2, 7 differences between them of over 0.2 eV (0.61 on average) were 25% off, and 100% had the right sign. So rev-vdW-DF2 missed our pass mark (0.2 eV and 25%, with differences under 50% off and 85% right in sign). Trends between faces are barely tested. No measured case had a halogen, a precursor or a large ligand, or was on Mo or a compound.", "In all 26 whole reactions that were checked against tabulated enthalpies (of metal halides, carbonyls and RuO₄), all four methods put the way from the gaseous precursor to the film too far uphill, by a mean 1.6 to 1.9 eV a molecule (47% to 57% of the mean size). Their spread doesn't show this error, and how it's shared among the steps is unknown.", "A random 75 early fragments were searched again, about three times as hard and from another seed. In rev-vdW-DF2 that found a state over 0.1 eV lower (3% of a mean formation energy) in 6 of them, by at most 0.8 eV. The larger ones among them had had about 50 to 65 starts on PET-MAD, where later ones have 112."], "first_starts_that_became_something_else_on_PET-MAD": {"AlH(CH3)2* + Br*": 30, "AlH(CH3)Br* + CH3*": 7, "Al(CH3)Br* + CH3* + H*": 5, "Al(CH3)2Br* + H*": 4, "others": 1}, "formation_energy_eV": {"reaction": "Al(solid) + HBr(g) + 2 CH4(g) → AlH(CH3)2Br* + H2(g)", "rev-vdW-DF2": -1.28, "r²SCAN+rVV10": -1.39, "optB88-vdW": -1.47, "RPBE": -0.1, "range": "1.37 eV, 129% of their mean size (0.19 eV without RPBE)", "signs": "agree"}, "in_rev-vdW-DF2": {"bonded": "Al to 2 Al and 1 Ti; Br to 1 Al; C to 1 Al; H to 1 Al and 1 Ti", "bonds_to_the_slab_Å": {"Al1–Al(s)": [2.63, 2.9], "Al1–Ti(s)": [2.94], "Br2–Al(s)": [2.57], "C3–Al(s)": [2.29], "H11–Ti(s)": [1.84], "H11–Al(s)": [1.88]}, "own_bonds_Å": {"Al1–Br2": 2.54, "Al1–C3": 2.14, "Al1–C7": 1.98, "Al1–H11": 1.83}, "bader_charge_e": -1.34, "bader_charges_e": {"Al1": 1.91, "Br2": -0.8, "C3": -0.89, "C7": -0.71}, "work_function_eV": {"clean": 4.3, "with_it": 4.28}, "d_band_centre_of_the_bonded_atoms_when_clean_eV": 1.23, "largest_move_of_a_slab_atom_Å": 0.14, "poses_and_their_eV_above_it_on_the_structures_mesh": [["Al to 2 Al and 1 Ti; Br to 1 Al; C to 1 Al; H to 1 Al and 1 Ti", 0.0], ["Al to 2 Al and 1 Ti; Br to 1 Al; C to 1 Al; H to 1 Al and 1 Ti", 0.06], ["Br to 1 Al; H to 1 Al", 0.16]], "structure_Å": "Al1 0.00 0.00 1.71; Br2 -1.20 -2.07 2.57; C3 -1.42 1.44 2.40; H4 -2.44 1.07 2.54; H5 -1.45 2.54 2.33; H6 -0.89 1.28 3.36; C7 1.55 0.15 2.92; H8 1.28 -0.23 3.92; H9 1.90 1.19 3.05; H10 2.41 -0.45 2.57; H11 0.57 -1.22 0.46; Ti(s) 0.15 -0.51 -1.19; Al(s) 1.54 1.70 -0.08; Al(s) -1.28 1.67 0.12; Al(s) -1.33 -2.74 0.09; Al(s) 1.54 -2.73 -0.10"}, "doubts": ["Some of these results are doubtful; see the notes after them."], "notes_on_the_results": {"doubts": ["In DFT 1 of its 5 starts didn't stay whole, and the lowest of those became AlH(CH3)2* + Br*, so this minimum may be a high and short-lived one, whose energy is no guide to how strongly the face binds it."]}, "run_times": ["a search for a fragment's poses with the learned potential PET-MAD (95 atoms): 471 s on 16 vCPUs (AMD EPYC).", "relaxations with a learned potential, and not DFT (95 atoms): 26 s on one shared H100.", "rev-vdW-DF2 relaxation of a slab, 6 runs (84 to 95 atoms): 22 to 691 s each on 16 vCPUs (AMD EPYC, Intel Xeon).", "rev-vdW-DF2 single point on a slab, with a search for lower electronic states, 3 runs (84 to 95 atoms): 15 to 228 s each on 16 vCPUs (AMD EPYC).", "r²SCAN+rVV10 single point on a slab, with a search for lower electronic states, 2 runs (84 to 95 atoms): 85 to 217 s each on 16 vCPUs (AMD EPYC).", "optB88-vdW single point on a slab, with a search for lower electronic states, 2 runs (84 to 95 atoms): 29 to 63 s each on 16 vCPUs (AMD EPYC, Intel Xeon).", "RPBE single point on a slab, with a search for lower electronic states, 2 runs (84 to 95 atoms): 21 to 54 s each on 16 vCPUs (AMD EPYC, Intel Xeon).", "rev-vdW-DF2 force constants of an adsorbate by finite differences in the DFT code, 2 runs (95 atoms): 447 to 496 s each on 16 vCPUs (AMD EPYC)."]}